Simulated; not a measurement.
{"formula": "Hf2Ni2Ag", "space_group": "P4/mbm", "property": "electric field gradients and quadrupole couplings", "method": {"name": "r²SCAN", "program": "our DFT code", "known_error": "In our tests on 74 crystals, 83 quadrupole couplings of various elements lay typically 10% from the measured ones, and within 25% four times in five, though small ones can be far off."}, "notes": ["The gradients are for atoms at rest. Vzz is the tensor's principal value of largest size. A coupling is the size of eQVzz/h, for the isotope's tabulated quadrupole moment Q (Stone, IAEA, INDC(NDS)-0833, 2021).", "Spin–orbit coupling is left out, which can move the gradients at and beside Hf. In our tests it moved some heavy elements' by next to nothing, and Bi's in Bi₂Se₃ by over half.", "The gradient at Ni is less sure than the known error says. In our repeats of gradients over 0.3 × 10²¹ V/m² that passed our other checks, our DFT code's and VASP's sizes differed by over a quarter at 17 of 48 sites of Ni and 12 of 44 of Ir, against 4% of all others."], "caution": "Some of these results are doubtful; see the notes after them.", "structure": {"cell": {"a": 7.067, "c": 3.213}, "sites": [["Hf", "4g", 0.1689, 0.6689, 0], ["Ni", "4h", 0.3741, 0.8741, 0.5], ["Ag", "2b", 0, 0, 0.5]], "relaxed_in": "r²SCAN", "starting_structure": "a calculated one from the Alexandria database"}, "values": {"sites": {"Hf": {"Vzz_1e21_V_per_m2": -13.0, "asymmetry": 0.95, "Vzz_axis": "at right angles to c", "isotope": "177Hf", "quadrupole_coupling_size_MHz": 1056, "highest_NQR_line_MHz": 204}, "Ni": {"Vzz_1e21_V_per_m2": 5.88, "asymmetry": 0.21, "isotope": "61Ni", "quadrupole_coupling_size_MHz": 23.0, "highest_NQR_line_MHz": 11.6}, "Ag": {"Vzz_1e21_V_per_m2": 11.9, "asymmetry": 0.0}}}, "ground_state": {"method": "r²SCAN", "program": "our DFT code", "energy_above_hull_meV_per_atom": 30, "magnetic_order": "none"}, "notes_on_the_results": {"notes": ["At Ni and Ag, a coarser mesh of k-points may change the gradient by up to a quarter, or by 0.04 × 10²¹ V/m² where it is small.", "Where the asymmetry is near 1, Vzz's sign and axis say little."]}, "run_times": {"this_property": ["Our DFT code, r²SCAN single point with electric field gradients (10 atoms, 2,448 k-points): 27 s on 16 vCPUs (AMD EPYC).", "Our DFT code, r²SCAN single point with electric field gradients (10 atoms, 1,176 k-points): 64 s on 4 vCPUs (Intel Xeon).", "Together these used 11 vCPU-minutes."]}}